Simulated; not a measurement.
{"formula": "Li2CaNb2O7", "space_group": "Imm2", "property": "refractive index and optical absorption", "method": {"name": "r²SCAN by independent particles, moved to HSE06's gap, without excitons, local fields, phonons or spin–orbit coupling", "program": "dft", "known_error": "In our tests on 54 crystals with direct gaps over 1.2 eV, it missed the refractive index measured below the gap by 3% on average, while Abbe numbers were about a quarter too high, and absorption near the edge was often only half the measured."}, "notes": ["The onsets share the error of HSE06's gap. In our tests on 25 oxides of early transition metals to which it gave 2 to 4 eV, HSE06 missed the measured gap, mostly an edge of absorption, by 0.4 eV on average, and was usually too wide.", "The remaining notes are on the crystal's structure and ground state.", "The gap in r²SCAN is typically 20 to 30% too narrow, by our tests."], "values": {"refractive_index_at_long_wavelengths": 2.06, "electronic_permittivity": 4.25, "refractive_index_at_589_nm": 2.12, "refractive_index_at_589_nm_by_polarisation": {"along a": 2.12, "along b": 2.15, "along c": 2.08}, "birefringence_at_long_wavelengths": 0.065, "birefringence_at_589_nm": 0.07, "abbe_number": 27, "onset_of_direct_absorption_at_1_per_μm_eV": 4.59, "onset_above_band_gap_eV": 0.82, "onset_of_direct_absorption_at_10_per_μm_eV": 5.1, "direct_absorption_at_589_nm_per_μm": 0, "efficiency_of_an_ideal_solar_cell_0.5_μm_thick_by_direct_absorption_percent": 0.0}, "structure": {"cell": {"a": 3.916, "b": 17.83, "c": 4.018}, "sites": [["Li", "4d", 0, 0.2533, 0], ["Ca", "2a", 0, 0, 0.415], ["Nb", "4d", 0, 0.3855, 0.4672], ["O", "2b", 0, 0.5, 0.5395], ["O", "4d", 0, 0.1021, 0.0133], ["O", "4d", 0, 0.281, 0.5058], ["O", "4d", 0, 0.3956, 0.004]], "relaxed_in": "r²SCAN", "starting_structure": "a calculated one from the Alexandria database"}, "ground_state": {"method": "r²SCAN", "program": "dft", "energy_above_hull_meV_per_atom": 39, "magnetic_order": "none"}, "notes_on_the_results": {"notes": ["Every transition is moved up by 1.01 eV, which makes the least direct gap 4.41 eV, as in HSE06. The band gap in HSE06 is 3.77 eV, and without phonons nothing is absorbed between the two.", "The transition across r²SCAN's least direct gap, at Γ, is weak: its Kane energy 2|p|²/m is 0.24 eV, as a mean over polarisations (0.73 along a, 0.00 along b and 0.00 along c). That is summed over the 2 transitions within about 0.03 eV of the lowest. The first transition at that point whose mean Kane energy is 1 eV or more lies 0.60 eV higher.", "Some polarisation reaches 1 per μm at 4.49 eV, and at 5.03 eV all of them do, a spread of 0.54 eV. By axis, it is first reached at 4.49 eV along a, 5.03 eV along b and 4.98 eV along c.", "Up to 11 eV, the mean ε₂, smoothed by 0.1 eV, has peaks of 8.3 at 6.4 eV and 4.8 at 10.5 eV."]}, "run_times": {"this_property": ["HSE06 single point with band energies (12 atoms, 64 k-points, bands at 4 k-points): 15 s on 16 vCPUs (Intel Xeon).", "r²SCAN single point with independent-particle optics (12 atoms, 147 k-points, 90 bands, k·p interpolation between the k-points): 61 s on 4 vCPUs (Intel Xeon).", "r²SCAN single point with independent-particle optics (12 atoms, 147 k-points, 1 k-point for the optics, 34 empty bands): 29 s on 4 vCPUs (Intel Xeon).", "Together these used 10 vCPU-minutes."]}}